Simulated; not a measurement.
{"formula": "Y2Mn12P7", "space_group": "P-6", "property": "electric field gradients and quadrupole couplings", "method": {"name": "r²SCAN", "program": "dft", "known_error": "In our tests on 74 crystals, none a known magnet or with a U, 83 quadrupole couplings lay typically 10% from the measured ones, but small ones can be far off, and in four salts with nearly degenerate d orbitals Fe's Mössbauer splittings were mostly 1.6 to 3 times too large."}, "notes": ["The gradients are for atoms at rest. Vzz is the tensor's principal value of largest size. A coupling is the size of eQVzz/h, for the isotope's tabulated quadrupole moment Q (Stone, IAEA, INDC(NDS)-0833, 2021). A site's number counts its element's sites in the structure's order.", "The remaining notes are on the crystal's structure and ground state.", "r²SCAN can give a metal moments that are too large, or that the real one lacks, and can choose the wrong order.", "r²SCAN's large moments on Mn made several metals' volumes over 5% too large in our tests."], "caution": "Some of these results are doubtful; see the notes after them.", "structure": {"cell": {"a": 9.651, "c": 3.679}, "sites": [["Y", "1a", 0, 0, 0], ["Y", "1d", "1/3", "2/3", 0.5], ["Mn", "3j", 0.0984, 0.3821, 0], ["Mn", "3j", 0.3919, 0.2177, 0], ["Mn", "3k", 0.051, 0.7644, 0.5], ["Mn", "3k", 0.5358, 0.1047, 0.5], ["P", "1e", "2/3", "1/3", 0], ["P", "3j", 0.083, 0.6209, 0], ["P", "3k", 0.2489, 0.0445, 0.5]], "relaxed_in": "r²SCAN", "starting_structure": "a calculated one from the Alexandria database"}, "values": {"sites": {"Y1": {"Vzz_1e21_V_per_m2": -0.75, "asymmetry": 0.37}, "Y2": {"Vzz_1e21_V_per_m2": -0.24, "asymmetry": 0.11}, "Mn1": {"Vzz_1e21_V_per_m2": 1.68, "asymmetry": 0.06, "Vzz_axis": "at right angles to c", "isotope": "55Mn", "quadrupole_coupling_size_MHz": 13.4, "highest_NQR_line_MHz": 4.02}, "Mn2": {"Vzz_1e21_V_per_m2": -2.0, "asymmetry": 0.92, "Vzz_axis": "at right angles to c", "isotope": "55Mn", "quadrupole_coupling_size_MHz": 16.0, "highest_NQR_line_MHz": 4.27}, "Mn3": {"Vzz_1e21_V_per_m2": 3.54, "asymmetry": 0.09, "Vzz_axis": "at right angles to c", "isotope": "55Mn", "quadrupole_coupling_size_MHz": 28.2, "highest_NQR_line_MHz": 8.45}, "Mn4": {"Vzz_1e21_V_per_m2": -1.27, "asymmetry": 0.26, "Vzz_axis": "at right angles to c", "isotope": "55Mn", "quadrupole_coupling_size_MHz": 10.1, "highest_NQR_line_MHz": 3.0}, "P1": {"Vzz_1e21_V_per_m2": 3.45, "asymmetry": 0.11}, "P2": {"Vzz_1e21_V_per_m2": 1.63, "asymmetry": 0.23}, "P3": {"Vzz_1e21_V_per_m2": 1.52, "asymmetry": 0.75}}}, "ground_state": {"method": "r²SCAN", "program": "dft", "energy_above_hull_meV_per_atom": 0, "magnetic_order": "antiferromagnetic"}, "notes_on_the_results": {"notes": ["By Löwdin's projections, Mn1's d orbitals hold 5.84 electrons, and dxy + dx²−y² − (dxz + dyz)/2 − dz² is +0.13, with z along the axis of Vzz; Mn2's d orbitals hold 5.87 electrons, and dxy + dx²−y² − (dxz + dyz)/2 − dz² is −0.06, with z along the axis of Vzz; Mn3's d orbitals hold 5.91 electrons, and dxy + dx²−y² − (dxz + dyz)/2 − dz² is +0.17, with z along the axis of Vzz. These counts move charge from anions to cations, so they compare only between sites with like neighbours, and to about 0.03 electron. A positive imbalance makes Vzz more positive, but uneven p orbitals, which aren't counted, often outweigh it.", "At Y1, Y2, P1, P2 and P3, a coarser mesh of k-points may change the gradient by up to a quarter, or by 0.04 × 10²¹ V/m² where it is small.", "The gradients are those of the magnetic state, whose order, uneven filling of the orbitals or slight distortion can give a site a gradient or an asymmetry that the structure's symmetry forbids. Where it makes a site's atoms differ, the largest is given. Vzz runs from −1.59 to +1.68 at Mn1, from −2.00 to +1.19 at Mn2, from +1.67 to +3.54 at Mn3, from −1.27 to +1.26 at Mn4, from −0.75 to +1.63 at P2 and from −1.38 to +1.52 at P3. An NQR line leaves out the hyperfine field of that order, which would split it.", "Where the asymmetry is near 1, Vzz's sign and axis say little.", "The remaining notes are on the crystal's structure and ground state.", "A non-collinear magnetic order, of which none was calculated, is likely to be lower.", "In its magnetic order, a distortion strains the crystal by up to 0.2% and shifts atoms by up to 0.04 Å, which is averaged out in the structure that is given."]}, "run_times": {"this_property": ["r²SCAN single point with electric field gradients, 2 runs (42 atoms, spin-polarised): 4.8 min (96 k-points) and 16 min (168 k-points) on 16 vCPUs.", "r²SCAN single point (42 atoms, 160 k-points, spin-polarised): 15 min on 16 vCPUs (AMD EPYC).", "Together these used 9.5 vCPU-hours."]}}